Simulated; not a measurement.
{"formula": "DyOF", "space_group": "R-3m", "property": "Seebeck coefficient against doping and temperature", "of": {"carriers": "holes"}, "method": {"name": "Boltzmann equation at a constant relaxation time, on HSE06's bands without spin–orbit coupling, as our own script fitted them to its levels and r²SCAN's", "program": "Our DFT code and BoltzTraP2 26.3.1", "known_error": "In our only tests with gaps over 1 eV in r²SCAN, on three oxides and TiCoSb, whose gaps reach 2.2 eV, it fell short of all 14 measured coefficients, typically by a third. Those tests were with spin–orbit coupling."}, "notes": ["BoltzTraP2 interpolated the bands from 113 k-points that symmetry leaves distinct, and misses further points near the edges by about 1 meV.", "Each mass is that of one parabolic band with as many holes and the same conductivity or Seebeck coefficient.", "While one sign of carrier conducts, the coefficient depends on how the relaxation time changes with energy, and not on its length. The second set of values has scattering in proportion to the density of states, which in doped crystals missed measurements by more, nearly always falling short, and sometimes had the wrong sign.", "Doping only moves the Fermi level in the static crystal's bands, which is crude at 10²¹ per cm³. Phonon drag and polarons are left out, and whether the crystal can be so doped or so heated isn't calculated.", "The remaining notes are on the crystal's structure and ground state.", "Dy is calculated as trivalent, with its 4f electrons held in the core, so their moment and levels are left out. Its PAW file is pslibrary's, regenerated with an added f projector that was set by agreement with VASP.", "The gap in r²SCAN is usually too narrow, but the 4f levels that are left out, above all Pr's and Tb's, can really lie inside a wide gap, and make the real one narrower still."], "caution": "Some of these results are doubtful; see the notes after them.", "values": {"net_doping_per_cm3": [1e+18, 1e+19, 1e+20, 1e+21], "seebeck_coefficient_microvolt_per_K": {"300 K": [718, 520, 321, 127], "600 K": [777, 578, 380, 182], "900 K": [811, 613, 414, 217]}, "seebeck_coefficient_with_scattering_by_density_of_states_microvolt_per_K": {"300 K": [711, 512, 314, 120], "600 K": [762, 564, 365, 165], "900 K": [788, 589, 391, 190]}, "seebeck_coefficient_by_axis_microvolt_per_K": {"a": {"300 K": [718, 520, 321, 127], "600 K": [776, 577, 379, 181], "900 K": [809, 610, 412, 214]}, "c": {"300 K": [734, 538, 340, 156], "600 K": [951, 754, 557, 375], "900 K": [997, 800, 601, 398]}}, "conductivity_over_relaxation_time_1e18_per_ohm_m_s": {"300 K": [0.011, 0.11, 1.1, 11], "600 K": [0.01, 0.1, 1.0, 9.7], "900 K": [0.0087, 0.087, 0.86, 8.2]}, "conductivity_over_relaxation_time_by_axis_1e18_per_ohm_m_s": {"a": {"300 K": [0.016, 0.16, 1.6, 16], "600 K": [0.015, 0.15, 1.5, 14], "900 K": [0.013, 0.13, 1.3, 12]}, "c": {"300 K": [8.6e-05, 0.00086, 0.0086, 0.09], "600 K": [0.00015, 0.0015, 0.016, 0.19], "900 K": [0.00033, 0.0033, 0.033, 0.38]}}, "fermi_level_below_the_valence_band_top_eV": {"300 K": [-0.16, -0.1, -0.04, 0.04], "600 K": [-0.37, -0.25, -0.13, 0.01], "900 K": [-0.59, -0.41, -0.23, -0.04]}, "conductivity_mass_in_electron_masses": {"300 K": [2.6, 2.6, 2.6, 2.7], "600 K": [2.8, 2.8, 2.8, 2.9], "900 K": [3.3, 3.3, 3.3, 3.4]}, "seebeck_mass_in_electron_masses": {"300 K": [5.7, 5.7, 5.6, 4.8], "600 K": [4.5, 4.5, 4.4, 4.1], "900 K": [3.9, 3.9, 3.9, 3.7]}, "highest_power_factor_over_relaxation_time_1e10_W_per_m_K2_s": {"300 K": 18, "600 K": 32, "900 K": 39}, "doping_at_that_power_factor_per_cm3": {"300 K": 6e+20, "600 K": 1e+21, "900 K": 1e+21}, "seebeck_coefficient_at_that_power_factor_microvolt_per_K": {"300 K": 170, "600 K": 182, "900 K": 217}, "gap_of_these_bands_eV": 6.66}, "structure": {"cell": {"a": 3.789, "c": 18.845}, "sites": [["Dy", "6c", 0, 0, 0.2417], ["O", "6c", 0, 0, 0.1213], ["F", "6c", 0, 0, 0.3696]], "relaxed_in": "r²SCAN", "starting_structure": "a calculated one from the Materials Project"}, "ground_state": {"method": "r²SCAN", "program": "our DFT code", "energy_above_hull_meV_per_atom": 0, "magnetic_order_without_4f_moments": "none"}, "notes_on_the_results": {"notes": ["The bands are r²SCAN's, corrected by a fit to HSE06's own levels at 58 k-points. Near the edges the fit misses a point that is left out of it by about 1 meV, on average.", "The bands have a gap of 6.66 eV, against a gap of 5.55 eV in r²SCAN. The 4f electrons of Dy are held in the core. That leaves out their moments, which would scatter the carriers, and their levels, which may lie in the gap and trap them.", "Within 0.3 eV of their top, the valence bands have maxima at a point near k = (0.33, 0.32, 0.09) (2 valleys) and at Γ (one valley, 0.23 eV lower). Here k is in the reciprocal axes of the conventional cell. Valleys with a barrier of under 15 meV between them count as one.", "These bands leave out spin–orbit coupling, which our DFT code can't give with the PAW files that we made to hold 4f in the core. It would change the coefficient wherever it splits or moves a band's edge. In VASP's r²SCAN, the bands have a gap of 5.53 eV with it, and a gap of 5.55 eV without.", "The values without an axis are for grains of all orientations side by side. It can conduct under 5% as well along c as it does at best, so the coefficient there is of little use.", "The highest power factor is sought among the dopings of 10¹⁷ to 10²¹ per cm³ that give the coefficient the carriers' own sign, and leave the Fermi level within 0.5 eV of the gap. At 600 and 900 K it is still rising at one of those limits."]}, "run_times": {"this_property": ["Our DFT code, r²SCAN single point with band energies, 3 runs (6 atoms, 108 k-points): from 4 s (bands at 10 k-points) to 7 s (bands at 79 k-points) on 4 vCPUs (AMD EPYC), summing to 18 s.", "Gaussian-process model of a hybrid's correction to the bands, 3 runs: 1 s each on 4 vCPUs (Intel Xeon), summing to 3 s.", "Our DFT code, HSE06 single point with band energies, 2 runs (6 atoms, 64 k-points, light settings): 64 s (bands at 20 k-points) and 1.7 min (bands at 28 k-points) on 16 vCPUs (AMD EPYC).", "BoltzTraP2, band interpolation and Boltzmann transport (6 atoms, 4 bands, 113 irreducible k-points): 5 s on 4 vCPUs (Intel Xeon).", "BoltzTraP2, band interpolation and search for valleys (6 atoms, 4 bands, 113 irreducible k-points): 2 s on 4 vCPUs (Intel Xeon).", "Together these used 46 vCPU-minutes."]}}